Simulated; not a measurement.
{"formula": "CoTiI6", "space_group": "C2/m", "property": "Bader charges", "method": {"name": "r²SCAN+U+rVV10 (U = 2.3 eV on Co and 1.4 eV on Ti), with Bader's analysis of the density", "program": "our DFT code", "known_error": "In our tests on over 100 crystals, our DFT code's and VASP's mean charges of an element differed by 0.01 e in the median, and by about 0.3 e at most, in perchlorates, where our DFT code's match a calculation with all the electrons."}, "notes": ["A Bader charge is not an oxidation state: in a salt it's usually smaller, and in an alloy it also counts how the atoms share the space.", "Our own script averages the atoms' charges, and gives any maximum of the density on a bond between two like atoms of a non-metal or metalloid to those atoms.", "The values leave out spin–orbit coupling.", "The remaining notes are on the crystal's structure and ground state.", "In our tests on five chlorides and bromides, the gap in r²SCAN with a U was up to 1.5 eV too narrow.", "With spin–orbit coupling a gap in r²SCAN+U+rVV10 is usually too narrow, so it needn't be nearer the real one than the gap without.", "r²SCAN+U+rVV10 can choose the wrong magnetic order, or give one to a crystal that really has none."], "caution": "The crystal's structure or ground state is in some doubt; see the notes after the results.", "structure": {"cell": {"a": 7.05, "b": 12.239, "c": 6.599, "beta": 89.56}, "sites": [["Co", "2a", 0, 0, 0], ["Ti", "2c", 0, 0, 0.5], ["I", "4i", 0.3174, 0, 0.2553], ["I", "8j", 0.1555, 0.1581, 0.7464]], "relaxed_in": "r²SCAN+U+rVV10 (U = 2.3 eV on Co and 1.4 eV on Ti)", "starting_structure": "a calculated one from the Alexandria database"}, "values": {"mean_charges_e": {"Co": 0.9, "Ti": 1.76, "I": -0.44}, "mean_basin_volumes_Å3": {"Co": 12.5, "Ti": 10.3, "I": 43.6}}, "ground_state": {"method": "r²SCAN+U+rVV10", "program": "our DFT code", "energy_above_hull_meV_per_atom": 25, "magnetic_order": "antiferromagnetic"}, "notes_on_the_results": {"notes": ["The remaining notes are on the crystal's structure and ground state.", "The crystal's structure is within 0.1 Å of space group P-31m.", "The ground state's band edges weren't searched for again with spin–orbit coupling, so its gap with that may be too wide."]}, "run_times": {"this_property": ["Our DFT code, r²SCAN+U+rVV10 single point with Bader charges (16 atoms, 80 k-points, spin-polarised): 94 s on 16 vCPUs (Intel Xeon)."]}}